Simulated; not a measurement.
{"material": "amorphous Hf₇₉Ba₁₂Al₉ oxide", "family": "amorphous high-κ oxides", "design": {"base": "Hf", "second": "Ba", "second_percent": 12, "third": "Al", "third_percent": 9, "fourth": null, "fourth_percent": 0, "nitrogen": 0}, "nominal_atomic_percent": {"Al": 3.17, "Ba": 4.23, "Hf": 27.87, "O": 64.73}, "method": "One cell of this glass, which learned potentials quenched from the melt and DFT then relaxed. One cell's values scatter about the glass's. Springs kept the hot anions from pairing. So fast a quench leaves more disorder than a real glass has, and the composition may really crystallise or unmix. VASP then calculated the cells in r²SCAN+rVV10 at one k-point, without spin. A cell counts as relaxed if no force is over 0.15 eV/Å. A learned potential proposes how the ions follow a strain or a field, and directions in which it slides are pinned. That can leave one cell's modulus a fifth too high. The moduli are Voigt's averages, an upper bound. Neighbours are counted within 1.32 times the cation's usual distance to its three nearest anions, and their means are over the cations. The mean bond length averages each kind of bond's median. The formation energy is from the elements' crystals and molecules, whose runs had their own cutoff and k-meshes, with no correction. The electrons' responses are plain r²SCAN's. The spectrum is of independent electrons on a finer mesh, with the empty bands raised by HSE06's shift. Tauc's line is fitted where α is 30,000 to 200,000 per cm, and no gap is given where it ends well below the cells' lowest transitions. The index is at 633 nm, from ε∞ in a finite field, with that spectrum's dispersion.", "check_against_measurements": {"summary": "Against measurements on dense films and bulk glasses of oxides and oxynitrides, this method's mean error, and its root-mean-square error in a change, were: density 1% low and 5% (45 cases); Young's modulus 18% low and 21% (29 cases); index 1% high and 3% (34 cases); dielectric constant κ 3% low and 37% (76 cases); Tauc gap 13% low and 23% (31 cases, and 1 with no value). Over amorphous materials of all sorts, they were 1% high and 2% for 50 bond lengths, and 1% high and 13% for 53 coordination numbers. No formation energy or thermal conductivity was compared.", "properties": {"density": {"bar": "met", "least_change_taken_as_resolved": "12%"}, "Young's modulus": {"bar": "missed, with an error in a change of 21% (23% among films), against a bar of 11% and 64% for predicting no change", "least_change_taken_as_resolved": "26%"}, "refractive index": {"bar": "missed, with an error in a change of 4.1% among films, against a bar of 3.5% and 19% for predicting no change", "least_change_taken_as_resolved": "7%"}, "dielectric constant κ": {"bar": "missed, with an error in a change of 37% (45% among films), against a bar of 15% and 90% for predicting no change", "least_change_taken_as_resolved": "57%"}, "Tauc gap": {"bar": "missed, with an error in a change of 23%, against a bar of 9% and 39% for predicting no change", "least_change_taken_as_resolved": "26%"}, "mean bond length": {"bar": "missed, with an error in a change of 2.7% among films, against a bar of 2% and 22% for predicting no change", "least_change_taken_as_resolved": "4%"}, "mean coordination number": {"bar": "missed, with an error in a change of 13% (15% among films), against a bar of 10% and 69% for predicting no change", "least_change_taken_as_resolved": "17%"}}}, "atoms_in_the_cell": {"Al": 4, "Ba": 4, "Hf": 28, "O": 66}, "density_g_per_cm3": 8.401, "youngs_modulus_gpa": 114.2, "mean_coordination": 6.333, "mean_bond_length_angstrom": 2.182, "formation_energy_ev_per_atom": -3.637, "static_dielectric_constant": 16.636, "refractive_index": 2.019, "tauc_gap_ev": 5.524, "bulk_modulus_gpa": 106.6, "shear_modulus_gpa": 43.21, "electronic_dielectric_constant": 3.964, "hse06_gap_between_levels_at_gamma_ev": 5.129, "failures": [], "structure_from_the_learned_potential": {"cubic_cell_side_angstrom": 11.01, "positions_angstrom": {"Al": [[4.302, 0.93, 1.904], [4.829, 4.131, 4.141], [7.799, 6.536, 8.152], [4.136, 2.681, 8.088]], "Ba": [[5.114, 8.019, 10.472], [1.789, 8.254, 5.83], [8.908, 3.005, 2.468], [5.664, 4.375, 0.24]], "Hf": [[1.705, 3.778, 6.276], [4.182, 10.833, 7.449], [8.522, 7.138, 0.426], [8.821, 8.44, 5.386], [2.29, 2.49, 10.789], [1.985, 10.034, 0.487], [7.374, 10.136, 7.809], [0.637, 10.897, 8.412], [3.466, 6.806, 2.396], [6.854, 5.956, 3.262], [9.357, 1.158, 5.769], [10.188, 4.411, 9.411], [4.425, 5.754, 6.733], [2.454, 0.797, 4.123], [5.302, 8.569, 4.885], [5.658, 0.979, 4.914], [9.519, 4.899, 6.276], [10.671, 7.825, 8.956], [10.501, 6.362, 3.619], [8.359, 1.872, 9.482], [7.331, 10.523, 2.52], [2.677, 5.465, 9.404], [6.921, 3.206, 6.882], [0.803, 6.439, 0.821], [1.625, 4.121, 3.058], [9.461, 10.251, 0.014], [5.458, 0.518, 10.323], [10.612, 10.203, 3.3]], "O": [[0.487, 9.434, 10.082], [4.344, 1.733, 3.493], [8.729, 5.425, 3.984], [1.233, 10.335, 4.424], [5.252, 4.059, 7.652], [9.939, 6.783, 5.757], [10.129, 6.085, 10.616], [9.568, 6.135, 8.192], [1.688, 2.77, 1.631], [1.525, 6.369, 3.017], [7.473, 5.326, 6.854], [8.591, 3.54, 8.302], [3.878, 10.207, 10.929], [0.006, 4.131, 7.43], [2.197, 8.124, 1.168], [7.872, 8.982, 1.098], [5.25, 1.597, 6.94], [2.733, 0.111, 2.194], [2.416, 5.514, 7.311], [5.986, 10.181, 6.251], [2.38, 10.147, 7.762], [7.796, 1.252, 7.437], [1.065, 4.077, 10.048], [1.56, 0.759, 10.194], [0.056, 10.316, 1.389], [1.686, 2.606, 4.491], [4.051, 1.138, 9.014], [0.318, 4.762, 4.794], [3.661, 8.106, 3.87], [5.382, 5.82, 4.799], [8.669, 0.533, 1.362], [6.468, 2.273, 9.962], [5.991, 3.062, 5.117], [7.119, 7.767, 4.507], [7.283, 6.523, 9.831], [8.731, 3.104, 5.643], [2.571, 2.393, 7.301], [10.656, 8.342, 4.21], [10.926, 9.11, 7.528], [4.138, 1.988, 0.526], [3.719, 10.999, 5.421], [4.387, 6.264, 8.842], [3.552, 4.746, 2.915], [7.512, 10.879, 9.815], [8.708, 9.637, 3.693], [7.763, 8.15, 7.365], [10.997, 4.85, 2.008], [3.508, 4.33, 5.452], [10.223, 1.03, 3.991], [7.472, 0.976, 4.073], [5.499, 9.976, 8.744], [3.549, 3.624, 9.565], [10.911, 1.067, 6.958], [8.799, 10.246, 6.274], [1.288, 6.918, 9.701], [2.863, 5.752, 0.485], [4.4, 7.793, 6.513], [9.084, 8.556, 9.884], [9.355, 3.124, 10.699], [6.129, 4.169, 2.844], [5.626, 10.182, 3.657], [5.861, 0.33, 1.321], [9.921, 0.504, 9.525], [7.804, 5.692, 1.477], [5.418, 6.893, 1.976], [10.234, 7.402, 1.748]]}}, "structure_relaxed_by_dft": {"cubic_cell_side_angstrom": 10.988, "positions_angstrom": {"Al": [[4.262, 0.824, 1.857], [4.832, 4.202, 4.155], [7.765, 6.524, 8.14], [4.131, 2.657, 8.082]], "Ba": [[5.134, 8.018, 10.481], [1.792, 8.211, 5.835], [8.882, 3.023, 2.452], [5.629, 4.365, 0.281]], "Hf": [[1.702, 3.8, 6.265], [4.151, 10.779, 7.443], [8.522, 7.124, 0.432], [8.859, 8.438, 5.406], [2.302, 2.46, 10.739], [1.951, 10.008, 0.45], [7.347, 10.131, 7.781], [0.595, 10.875, 8.35], [3.451, 6.825, 2.389], [6.884, 5.975, 3.269], [9.288, 1.155, 5.687], [10.179, 4.414, 9.38], [4.426, 5.77, 6.755], [2.443, 0.8, 4.097], [5.318, 8.481, 4.881], [5.615, 0.957, 4.911], [9.478, 4.874, 6.275], [10.64, 7.812, 8.934], [10.498, 6.337, 3.622], [8.341, 1.888, 9.429], [7.328, 10.485, 2.531], [2.687, 5.451, 9.398], [6.879, 3.192, 6.866], [0.811, 6.405, 0.808], [1.658, 4.114, 3.052], [9.414, 10.244, 0.003], [5.451, 0.531, 10.293], [10.626, 10.174, 3.277]], "O": [[0.462, 9.402, 10.025], [4.323, 1.628, 3.443], [8.733, 5.388, 3.988], [1.248, 10.289, 4.419], [5.208, 4.047, 7.624], [9.943, 6.748, 5.751], [10.111, 6.083, 10.586], [9.527, 6.118, 8.173], [1.751, 2.765, 1.623], [1.534, 6.342, 3.013], [7.413, 5.318, 6.85], [8.601, 3.551, 8.241], [3.865, 10.192, 10.932], [0.017, 4.133, 7.421], [2.188, 8.106, 1.155], [7.874, 8.963, 1.134], [5.252, 1.567, 6.957], [2.663, 0.076, 2.16], [2.417, 5.521, 7.321], [5.949, 10.136, 6.24], [2.346, 10.089, 7.761], [7.772, 1.259, 7.409], [1.075, 4.076, 10.049], [1.519, 0.747, 10.148], [0.036, 10.285, 1.353], [1.728, 2.617, 4.49], [3.995, 1.119, 9.004], [0.33, 4.735, 4.787], [3.633, 8.086, 3.903], [5.392, 5.898, 4.812], [8.631, 0.546, 1.358], [6.434, 2.296, 9.87], [5.909, 3.049, 5.113], [7.185, 7.745, 4.5], [7.273, 6.49, 9.831], [8.68, 3.102, 5.611], [2.567, 2.411, 7.288], [10.645, 8.311, 4.197], [10.838, 9.083, 7.467], [4.141, 1.939, 0.514], [3.686, 0.022, 5.431], [4.402, 6.261, 8.846], [3.583, 4.763, 2.898], [7.5, 10.878, 9.802], [8.734, 9.658, 3.72], [7.749, 8.14, 7.357], [0.008, 4.829, 2.007], [3.495, 4.405, 5.428], [10.238, 1.043, 3.941], [7.464, 0.961, 4.124], [5.49, 9.963, 8.749], [3.563, 3.614, 9.557], [10.861, 1.058, 6.89], [8.766, 10.246, 6.272], [1.277, 6.886, 9.666], [2.874, 5.748, 0.488], [4.398, 7.818, 6.545], [9.046, 8.536, 9.871], [9.317, 3.138, 10.662], [6.138, 4.192, 2.883], [5.634, 10.111, 3.666], [5.856, 0.28, 1.311], [9.881, 0.503, 9.464], [7.801, 5.675, 1.484], [5.427, 6.938, 2.021], [10.229, 7.381, 1.743]]}}, "run_times": ["melt and quench on the learned potential PET-MAD-S 1.6 (with VASP's single points, to correct its pressure), 6 runs (97 to 102 atoms): 4,126 to 6,761 s each on 4 vCPUs (AMD EPYC, Intel Xeon).", "r²SCAN+rVV10 relaxation in VASP, 6 runs (97 to 102 atoms): 320 to 1,009 s each on 16 vCPUs (AMD EPYC, Intel Xeon).", "r²SCAN response to a field in VASP, 4 runs (97 to 102 atoms): 936 to 2,344 s each on 16 vCPUs (AMD EPYC, Intel Xeon).", "r²SCAN+rVV10 force constants in VASP, 4 runs (97 to 102 atoms): 628 to 1,338 s each on 16 vCPUs (AMD EPYC).", "r²SCAN+rVV10 elastic constants in VASP, 6 runs (97 to 102 atoms): 960 to 1,718 s each on 16 vCPUs (AMD EPYC, Intel Xeon).", "HSE06 levels in VASP, 4 runs (97 to 102 atoms): 270 to 395 s each on 16 vCPUs (AMD EPYC).", "r²SCAN optical spectrum in VASP, 4 runs (97 to 102 atoms): 654 to 1,314 s each on 16 vCPUs (AMD EPYC)."]}